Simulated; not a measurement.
{"series": "Quadrupole couplings: added H atoms in amorphous In–Ga–Zn oxides with In:Zn = 2:1", "what_changes": "Ga's share of the cations, and the rate of cooling where the members' names differ in it", "about": "These values are gathered from the members' own records, and the series may have further members that aren't given here. A pair of members is compared in the methods that have both. The methods disagree on it if two put it in opposite orders, each by more than any stated margin, and it's otherwise too close to tell if one is within that margin. Signs are counted likewise. A percentage is null where the mean size is within the margin. Agreement between methods doesn't show that they're right.", "quantities": [{"quantity": "the mean over a film of the size of ²H's C_Q at a hydroxyl's H at charge +1, in MHz", "methods_and_checks": ["Plane-wave PAW DFT in VASP 6.6.1, with the potentials In_d, Ga_d_GW, Zn, O and H, at 450 eV, in a periodic amorphous cell of about 72 metal atoms, made self-consistent at the one k-point (¼, ¼, ¼). Each run begins with a rough one in PBEsol, which in a charged cell gives a BRMIX warning, as it starts from neutral atoms. Every run is a single point at a structure that r²SCAN relaxed in our DFT code, in a cell that a learned potential had quenched. A defect's structure is a minimum from a search about one site. It needn't be the lowest there, nor its charge the stable one. The cell has one defect for about 100 O, and a uniform background cancels any charge. Its O are matched to the perfect film's by the least movement, which also names any vacant site, and a distance from the defect is from the nearest of that site and its H. r²SCAN and LAK are meta-GGAs, and HSE06 is a screened hybrid. A quadrupole coupling, as NMR sees it, is C_Q = eQV_zz/h, where V_zz is the largest principal value in size of the electric field gradient at the nucleus, with the atoms at rest and no spin. η is that tensor's asymmetry, from 0 to 1, and near 1 the sign of C_Q means little. Q is 2.85783 for ²H, −25.58 for ¹⁷O, 772 for ¹¹⁵In, 107 for ⁷¹Ga and 122 for ⁶⁷Zn, in mb (Pyykkö, Mol. Phys. 116, 1328, 2018), the last good to 8%. The cores are frozen, so their polarisation is left out. The atoms described are any H, any hydroxyl's O, the nearest metal to any H on metal and, where electrons are trapped, the nearby metal or pair of metals whose spheres gain most s electrons in r²SCAN. Beside an H, those must also match the metals that hold the electrons in our DFT code. If that leaves no O or no metal, the most changed one is added, which is that within 4 Å whose 1s level the defect moves most, up or down. In, Ga and Zn count as bonded to O within 2.65, 2.35 and 2.5 Å, and to H within 2.45, 2.2 and 2.25, and H to O within 1.3. Against PySCF's r²SCAN with all electrons in 11 small molecules, the gradients at In, Ga and Zn were on average 10 to 12% too small with the usual potentials, and 2 to 4% with semicore ones, which free the next s and p shells. With either they were about 4% too small at O, and 3% too large at H. In four cells of amorphous InGaZnO₄, semicore potentials raised In's by 10%, Ga's by 9% and Zn's by 4%. No value here is corrected for that. In five defects' cells with the usual potentials, a cutoff of 600 eV or four k-points moved an element's in r²SCAN by under 1% on average. No larger cell was tried, and no second code has repeated a film. Against seven measured couplings of Zn, Ga and O in crystalline oxides and hydroxides, r²SCAN's median miss was 20%, which misses our bar of 15%, LAK's 20% and HSE06's 18%. r²SCAN's were 20 to 26% too small at three Ga, 43% at the one Zn, and up to 17% too large at three O. With semicore potentials, which we tried afterwards, its median miss was 18%. We found none at In or H, or in a film. Sites with no such form, which can be most of them, give no value. Two sites that lead to one form count once, and a quantity is over those that have it in all its methods. The methods share their atoms, so they can agree on a difference that is only the sample's scatter."], "members": [{"member": "In:Ga:Zn = 2:0:1, cooled at 30 K/ps", "note": "Over 32 values, with a standard error of about 0.007. In 10, the form leaves a lasting rearrangement of the film. In 4, the form lies over another that a wider search found at its site. In 2, the form relaxes to another structure in HSE06.", "r²SCAN": 0.234, "LAK": 0.233, "HSE06": 0.235}, {"member": "In:Ga:Zn = 2:1:1, cooled at 10 K/ps", "note": "Over 33 values, with a standard error of about 0.008. In 7, the form leaves a lasting rearrangement of the film. In 1, the form relaxes to another structure in HSE06. In 4, the form lies over another that a wider search found at its site.", "r²SCAN": 0.233, "LAK": 0.232, "HSE06": 0.234}, {"member": "In:Ga:Zn = 2:2:1, cooled at 10 K/ps", "note": "Over 33 values, with a standard error of about 0.007. In 10, the form leaves a lasting rearrangement of the film. In 3, the form lies over another that a wider search found at its site.", "r²SCAN": 0.232, "LAK": 0.231, "HSE06": 0.233}, {"member": "In:Ga:Zn = 2:3:1, cooled at 10 K/ps", "note": "Over 34 values, with a standard error of about 0.007. In 9, the form leaves a lasting rearrangement of the film. In 4, the form lies over another that a wider search found at its site. In 1, the form relaxes to another structure in HSE06.", "r²SCAN": 0.239, "LAK": 0.238, "HSE06": 0.24}], "agreement": {"margin": 0.012, "all methods": {"on_each_member's_sign": {"agree": 4, "disagree": 0}, "on_each_pair's_order": {"agree": 0, "disagree": 0, "too_close_to_tell": 6}}, "LAK against r²SCAN": {"on_each_member's_sign": {"agree": 4, "disagree": 0}, "on_each_pair's_order": {"agree": 0, "disagree": 0, "too_close_to_tell": 6}, "mean_difference": -0.001, "mean_absolute_difference_as_percent_of_the_mean_size": 0.4, "mean_absolute_difference_in_changes_between_members_as_percent_of_their_mean_size": null}, "HSE06 against r²SCAN": {"on_each_member's_sign": {"agree": 4, "disagree": 0}, "on_each_pair's_order": {"agree": 0, "disagree": 0, "too_close_to_tell": 6}, "mean_difference": 0.001, "mean_absolute_difference_as_percent_of_the_mean_size": 0.4, "mean_absolute_difference_in_changes_between_members_as_percent_of_their_mean_size": null}}}, {"quantity": "the mean over a film of the size of ²H's C_Q at a hydroxyl's H at charge −1 (with two electrons trapped on metals), in MHz", "methods_and_checks": ["Plane-wave PAW DFT in VASP 6.6.1, with the potentials In_d, Ga_d_GW, Zn, O and H, at 450 eV, in a periodic amorphous cell of about 72 metal atoms, made self-consistent at the one k-point (¼, ¼, ¼). Each run begins with a rough one in PBEsol, which in a charged cell gives a BRMIX warning, as it starts from neutral atoms. Every run is a single point at a structure that r²SCAN relaxed in our DFT code, in a cell that a learned potential had quenched. A defect's structure is a minimum from a search about one site. It needn't be the lowest there, nor its charge the stable one. The cell has one defect for about 100 O, and a uniform background cancels any charge. Its O are matched to the perfect film's by the least movement, which also names any vacant site, and a distance from the defect is from the nearest of that site and its H. r²SCAN and LAK are meta-GGAs, and HSE06 is a screened hybrid. A quadrupole coupling, as NMR sees it, is C_Q = eQV_zz/h, where V_zz is the largest principal value in size of the electric field gradient at the nucleus, with the atoms at rest and no spin. η is that tensor's asymmetry, from 0 to 1, and near 1 the sign of C_Q means little. Q is 2.85783 for ²H, −25.58 for ¹⁷O, 772 for ¹¹⁵In, 107 for ⁷¹Ga and 122 for ⁶⁷Zn, in mb (Pyykkö, Mol. Phys. 116, 1328, 2018), the last good to 8%. The cores are frozen, so their polarisation is left out. The atoms described are any H, any hydroxyl's O, the nearest metal to any H on metal and, where electrons are trapped, the nearby metal or pair of metals whose spheres gain most s electrons in r²SCAN. Beside an H, those must also match the metals that hold the electrons in our DFT code. If that leaves no O or no metal, the most changed one is added, which is that within 4 Å whose 1s level the defect moves most, up or down. In, Ga and Zn count as bonded to O within 2.65, 2.35 and 2.5 Å, and to H within 2.45, 2.2 and 2.25, and H to O within 1.3. Against PySCF's r²SCAN with all electrons in 11 small molecules, the gradients at In, Ga and Zn were on average 10 to 12% too small with the usual potentials, and 2 to 4% with semicore ones, which free the next s and p shells. With either they were about 4% too small at O, and 3% too large at H. In four cells of amorphous InGaZnO₄, semicore potentials raised In's by 10%, Ga's by 9% and Zn's by 4%. No value here is corrected for that. In five defects' cells with the usual potentials, a cutoff of 600 eV or four k-points moved an element's in r²SCAN by under 1% on average. No larger cell was tried, and no second code has repeated a film. Against seven measured couplings of Zn, Ga and O in crystalline oxides and hydroxides, r²SCAN's median miss was 20%, which misses our bar of 15%, LAK's 20% and HSE06's 18%. r²SCAN's were 20 to 26% too small at three Ga, 43% at the one Zn, and up to 17% too large at three O. With semicore potentials, which we tried afterwards, its median miss was 18%. We found none at In or H, or in a film. Sites with no such form, which can be most of them, give no value. Two sites that lead to one form count once, and a quantity is over those that have it in all its methods. The methods share their atoms, so they can agree on a difference that is only the sample's scatter."], "members": [{"member": "In:Ga:Zn = 2:0:1, cooled at 30 K/ps", "note": "Over 33 values, with a standard error of about 0.005. In 18, the form leaves a lasting rearrangement of the film. In 33, the form is of a sort that in HSE06 is almost never as stable as charge +1, except in Ga-rich films with no In. In 28, the form is shallow in r²SCAN, and may ionise in a larger cell. In 8, the form lies over another that a wider search found at its site. In 4, the form relaxes to another structure in HSE06.", "r²SCAN": 0.248, "LAK": 0.247, "HSE06": 0.25}, {"member": "In:Ga:Zn = 2:1:1, cooled at 10 K/ps", "note": "Over 33 values, with a standard error of about 0.009. In 20, the form is shallow in r²SCAN, and may ionise in a larger cell. In 17, the form leaves a lasting rearrangement of the film. In 33, the form is of a sort that in HSE06 is almost never as stable as charge +1, except in Ga-rich films with no In. In 5, the form lies over another that a wider search found at its site. In 5, the form relaxes to another structure in HSE06.", "r²SCAN": 0.239, "LAK": 0.237, "HSE06": 0.24}, {"member": "In:Ga:Zn = 2:2:1, cooled at 10 K/ps", "note": "Over 33 values, with a standard error of about 0.008. In 10, the form is shallow in r²SCAN, and may ionise in a larger cell. In 33, the form is of a sort that in HSE06 is almost never as stable as charge +1, except in Ga-rich films with no In. In 14, the form leaves a lasting rearrangement of the film. In 7, the form lies over another that a wider search found at its site. In 4, the form relaxes to another structure in HSE06.", "r²SCAN": 0.238, "LAK": 0.236, "HSE06": 0.239}, {"member": "In:Ga:Zn = 2:3:1, cooled at 10 K/ps", "note": "Over 34 values, with a standard error of about 0.009. In 14, the form is shallow in r²SCAN, and may ionise in a larger cell. In 7, the form lies over another that a wider search found at its site. In 34, the form is of a sort that in HSE06 is almost never as stable as charge +1, except in Ga-rich films with no In. In 14, the form leaves a lasting rearrangement of the film. In 2, the form relaxes to another structure in HSE06.", "r²SCAN": 0.223, "LAK": 0.221, "HSE06": 0.224}], "agreement": {"margin": 0.012, "all methods": {"on_each_member's_sign": {"agree": 4, "disagree": 0}, "on_each_pair's_order": {"agree": 3, "disagree": 0, "too_close_to_tell": 3}}, "LAK against r²SCAN": {"on_each_member's_sign": {"agree": 4, "disagree": 0}, "on_each_pair's_order": {"agree": 3, "disagree": 0, "too_close_to_tell": 3}, "mean_difference": -0.00175, "mean_absolute_difference_as_percent_of_the_mean_size": 0.7, "mean_absolute_difference_in_changes_between_members_as_percent_of_their_mean_size": 3.9}, "HSE06 against r²SCAN": {"on_each_member's_sign": {"agree": 4, "disagree": 0}, "on_each_pair's_order": {"agree": 3, "disagree": 0, "too_close_to_tell": 3}, "mean_difference": 0.00125, "mean_absolute_difference_as_percent_of_the_mean_size": 0.5, "mean_absolute_difference_in_changes_between_members_as_percent_of_their_mean_size": 3.9}}}, {"quantity": "the mean over a film of the size of ²H's C_Q at an H on metal at charge −1, in MHz", "methods_and_checks": ["Plane-wave PAW DFT in VASP 6.6.1, with the potentials In_d, Ga_d_GW, Zn, O and H, at 450 eV, in a periodic amorphous cell of about 72 metal atoms, made self-consistent at the one k-point (¼, ¼, ¼). Each run begins with a rough one in PBEsol, which in a charged cell gives a BRMIX warning, as it starts from neutral atoms. Every run is a single point at a structure that r²SCAN relaxed in our DFT code, in a cell that a learned potential had quenched. A defect's structure is a minimum from a search about one site. It needn't be the lowest there, nor its charge the stable one. The cell has one defect for about 100 O, and a uniform background cancels any charge. Its O are matched to the perfect film's by the least movement, which also names any vacant site, and a distance from the defect is from the nearest of that site and its H. r²SCAN and LAK are meta-GGAs, and HSE06 is a screened hybrid. A quadrupole coupling, as NMR sees it, is C_Q = eQV_zz/h, where V_zz is the largest principal value in size of the electric field gradient at the nucleus, with the atoms at rest and no spin. η is that tensor's asymmetry, from 0 to 1, and near 1 the sign of C_Q means little. Q is 2.85783 for ²H, −25.58 for ¹⁷O, 772 for ¹¹⁵In, 107 for ⁷¹Ga and 122 for ⁶⁷Zn, in mb (Pyykkö, Mol. Phys. 116, 1328, 2018), the last good to 8%. The cores are frozen, so their polarisation is left out. The atoms described are any H, any hydroxyl's O, the nearest metal to any H on metal and, where electrons are trapped, the nearby metal or pair of metals whose spheres gain most s electrons in r²SCAN. Beside an H, those must also match the metals that hold the electrons in our DFT code. If that leaves no O or no metal, the most changed one is added, which is that within 4 Å whose 1s level the defect moves most, up or down. In, Ga and Zn count as bonded to O within 2.65, 2.35 and 2.5 Å, and to H within 2.45, 2.2 and 2.25, and H to O within 1.3. Against PySCF's r²SCAN with all electrons in 11 small molecules, the gradients at In, Ga and Zn were on average 10 to 12% too small with the usual potentials, and 2 to 4% with semicore ones, which free the next s and p shells. With either they were about 4% too small at O, and 3% too large at H. In four cells of amorphous InGaZnO₄, semicore potentials raised In's by 10%, Ga's by 9% and Zn's by 4%. No value here is corrected for that. In five defects' cells with the usual potentials, a cutoff of 600 eV or four k-points moved an element's in r²SCAN by under 1% on average. No larger cell was tried, and no second code has repeated a film. Against seven measured couplings of Zn, Ga and O in crystalline oxides and hydroxides, r²SCAN's median miss was 20%, which misses our bar of 15%, LAK's 20% and HSE06's 18%. r²SCAN's were 20 to 26% too small at three Ga, 43% at the one Zn, and up to 17% too large at three O. With semicore potentials, which we tried afterwards, its median miss was 18%. We found none at In or H, or in a film. Sites with no such form, which can be most of them, give no value. Two sites that lead to one form count once, and a quantity is over those that have it in all its methods. The methods share their atoms, so they can agree on a difference that is only the sample's scatter."], "members": [{"member": "In:Ga:Zn = 2:0:1, cooled at 30 K/ps", "note": "Over 33 values, with a standard error of about 0.003. In 33, the form is of a sort that usually isn't the lowest at this charge. In 1, the form lies over another that a wider search found at its site. In 2, the form relaxes to another structure in HSE06. In 10, the form leaves a lasting rearrangement of the film. In 1, the form is shallow in r²SCAN, and may ionise in a larger cell.", "r²SCAN": 0.053, "HSE06": 0.054}, {"member": "In:Ga:Zn = 2:1:1, cooled at 10 K/ps", "note": "Over 32 values, with a standard error of about 0.003. In 9, the form leaves a lasting rearrangement of the film. In 32, the form is of a sort that usually isn't the lowest at this charge. In 1, the form relaxes to another structure in HSE06.", "r²SCAN": 0.059, "LAK": 0.061, "HSE06": 0.061}, {"member": "In:Ga:Zn = 2:2:1, cooled at 10 K/ps", "note": "Over 32 values, with a standard error of about 0.003. In 32, the form is of a sort that usually isn't the lowest at this charge. In 12, the form leaves a lasting rearrangement of the film. In 1, the form relaxes to another structure in HSE06."}, {"member": "In:Ga:Zn = 2:3:1, cooled at 10 K/ps", "note": "Over 32 values, with a standard error of about 0.003. In 32, the form is of a sort that usually isn't the lowest at this charge. In 15, the form leaves a lasting rearrangement of the film. In 2, the form relaxes to another structure in HSE06. In 1, the form lies over another that a wider search found at its site.", "r²SCAN": 0.062, "LAK": 0.064, "HSE06": 0.063}]}, {"quantity": "the mean over a film of the size of ¹¹⁵In's C_Q at a metal with a share of the trapped electrons at charge −1 (with two electrons trapped on metals), in MHz", "methods_and_checks": ["Plane-wave PAW DFT in VASP 6.6.1, with the potentials In_d, Ga_d_GW, Zn, O and H, at 450 eV, in a periodic amorphous cell of about 72 metal atoms, made self-consistent at the one k-point (¼, ¼, ¼). Each run begins with a rough one in PBEsol, which in a charged cell gives a BRMIX warning, as it starts from neutral atoms. Every run is a single point at a structure that r²SCAN relaxed in our DFT code, in a cell that a learned potential had quenched. A defect's structure is a minimum from a search about one site. It needn't be the lowest there, nor its charge the stable one. The cell has one defect for about 100 O, and a uniform background cancels any charge. Its O are matched to the perfect film's by the least movement, which also names any vacant site, and a distance from the defect is from the nearest of that site and its H. r²SCAN and LAK are meta-GGAs, and HSE06 is a screened hybrid. A quadrupole coupling, as NMR sees it, is C_Q = eQV_zz/h, where V_zz is the largest principal value in size of the electric field gradient at the nucleus, with the atoms at rest and no spin. η is that tensor's asymmetry, from 0 to 1, and near 1 the sign of C_Q means little. Q is 2.85783 for ²H, −25.58 for ¹⁷O, 772 for ¹¹⁵In, 107 for ⁷¹Ga and 122 for ⁶⁷Zn, in mb (Pyykkö, Mol. Phys. 116, 1328, 2018), the last good to 8%. The cores are frozen, so their polarisation is left out. The atoms described are any H, any hydroxyl's O, the nearest metal to any H on metal and, where electrons are trapped, the nearby metal or pair of metals whose spheres gain most s electrons in r²SCAN. Beside an H, those must also match the metals that hold the electrons in our DFT code. If that leaves no O or no metal, the most changed one is added, which is that within 4 Å whose 1s level the defect moves most, up or down. In, Ga and Zn count as bonded to O within 2.65, 2.35 and 2.5 Å, and to H within 2.45, 2.2 and 2.25, and H to O within 1.3. Against PySCF's r²SCAN with all electrons in 11 small molecules, the gradients at In, Ga and Zn were on average 10 to 12% too small with the usual potentials, and 2 to 4% with semicore ones, which free the next s and p shells. With either they were about 4% too small at O, and 3% too large at H. In four cells of amorphous InGaZnO₄, semicore potentials raised In's by 10%, Ga's by 9% and Zn's by 4%. No value here is corrected for that. In five defects' cells with the usual potentials, a cutoff of 600 eV or four k-points moved an element's in r²SCAN by under 1% on average. No larger cell was tried, and no second code has repeated a film. Against seven measured couplings of Zn, Ga and O in crystalline oxides and hydroxides, r²SCAN's median miss was 20%, which misses our bar of 15%, LAK's 20% and HSE06's 18%. r²SCAN's were 20 to 26% too small at three Ga, 43% at the one Zn, and up to 17% too large at three O. With semicore potentials, which we tried afterwards, its median miss was 18%. We found none at In or H, or in a film. Sites with no such form, which can be most of them, give no value. Two sites that lead to one form count once, and a quantity is over those that have it in all its methods. The methods share their atoms, so they can agree on a difference that is only the sample's scatter."], "members": [{"member": "In:Ga:Zn = 2:0:1, cooled at 30 K/ps", "note": "Over 49 values, with a standard error of about 13. In 29, the form leaves a lasting rearrangement of the film. In 49, the form is of a sort that in HSE06 is almost never as stable as charge +1, except in Ga-rich films with no In. In 40, the form is shallow in r²SCAN, and may ionise in a larger cell. In 12, the form lies over another that a wider search found at its site. In 6, the form relaxes to another structure in HSE06.", "r²SCAN": 227.0, "LAK": 235.0, "HSE06": 242.0}, {"member": "In:Ga:Zn = 2:1:1, cooled at 10 K/ps", "note": "Over 45 values, with a standard error of about 14. In 29, the form is shallow in r²SCAN, and may ionise in a larger cell. In 24, the form leaves a lasting rearrangement of the film. In 45, the form is of a sort that in HSE06 is almost never as stable as charge +1, except in Ga-rich films with no In. In 7, the form lies over another that a wider search found at its site. In 7, the form relaxes to another structure in HSE06.", "r²SCAN": 266.0, "LAK": 276.0, "HSE06": 285.0}, {"member": "In:Ga:Zn = 2:2:1, cooled at 10 K/ps", "note": "Over 40 values, with a standard error of about 14. In 13, the form is shallow in r²SCAN, and may ionise in a larger cell. In 40, the form is of a sort that in HSE06 is almost never as stable as charge +1, except in Ga-rich films with no In. In 15, the form leaves a lasting rearrangement of the film. In 9, the form lies over another that a wider search found at its site. In 5, the form relaxes to another structure in HSE06.", "r²SCAN": 264.0, "LAK": 273.0, "HSE06": 282.0}, {"member": "In:Ga:Zn = 2:3:1, cooled at 10 K/ps", "note": "Over 33 values, with a standard error of about 15. In 15, the form is shallow in r²SCAN, and may ionise in a larger cell. In 6, the form lies over another that a wider search found at its site. In 33, the form is of a sort that in HSE06 is almost never as stable as charge +1, except in Ga-rich films with no In. In 12, the form leaves a lasting rearrangement of the film. In 2, the form relaxes to another structure in HSE06.", "r²SCAN": 274.0, "LAK": 284.0, "HSE06": 294.0}], "agreement": {"margin": 21.0, "all methods": {"on_each_member's_sign": {"agree": 4, "disagree": 0}, "on_each_pair's_order": {"agree": 3, "disagree": 0, "too_close_to_tell": 3}}, "LAK against r²SCAN": {"on_each_member's_sign": {"agree": 4, "disagree": 0}, "on_each_pair's_order": {"agree": 3, "disagree": 0, "too_close_to_tell": 3}, "mean_difference": 9.25, "mean_absolute_difference_as_percent_of_the_mean_size": 3.6, "mean_absolute_difference_in_changes_between_members_as_percent_of_their_mean_size": 4.9}, "HSE06 against r²SCAN": {"on_each_member's_sign": {"agree": 4, "disagree": 0}, "on_each_pair's_order": {"agree": 3, "disagree": 0, "too_close_to_tell": 3}, "mean_difference": 18.0, "mean_absolute_difference_as_percent_of_the_mean_size": 7.0, "mean_absolute_difference_in_changes_between_members_as_percent_of_their_mean_size": 11.2}}}, {"quantity": "the mean over a film of the size of ¹¹⁵In's C_Q at the most changed metal within 4 Å at charge +1, in MHz", "methods_and_checks": ["Plane-wave PAW DFT in VASP 6.6.1, with the potentials In_d, Ga_d_GW, Zn, O and H, at 450 eV, in a periodic amorphous cell of about 72 metal atoms, made self-consistent at the one k-point (¼, ¼, ¼). Each run begins with a rough one in PBEsol, which in a charged cell gives a BRMIX warning, as it starts from neutral atoms. Every run is a single point at a structure that r²SCAN relaxed in our DFT code, in a cell that a learned potential had quenched. A defect's structure is a minimum from a search about one site. It needn't be the lowest there, nor its charge the stable one. The cell has one defect for about 100 O, and a uniform background cancels any charge. Its O are matched to the perfect film's by the least movement, which also names any vacant site, and a distance from the defect is from the nearest of that site and its H. r²SCAN and LAK are meta-GGAs, and HSE06 is a screened hybrid. A quadrupole coupling, as NMR sees it, is C_Q = eQV_zz/h, where V_zz is the largest principal value in size of the electric field gradient at the nucleus, with the atoms at rest and no spin. η is that tensor's asymmetry, from 0 to 1, and near 1 the sign of C_Q means little. Q is 2.85783 for ²H, −25.58 for ¹⁷O, 772 for ¹¹⁵In, 107 for ⁷¹Ga and 122 for ⁶⁷Zn, in mb (Pyykkö, Mol. Phys. 116, 1328, 2018), the last good to 8%. The cores are frozen, so their polarisation is left out. The atoms described are any H, any hydroxyl's O, the nearest metal to any H on metal and, where electrons are trapped, the nearby metal or pair of metals whose spheres gain most s electrons in r²SCAN. Beside an H, those must also match the metals that hold the electrons in our DFT code. If that leaves no O or no metal, the most changed one is added, which is that within 4 Å whose 1s level the defect moves most, up or down. In, Ga and Zn count as bonded to O within 2.65, 2.35 and 2.5 Å, and to H within 2.45, 2.2 and 2.25, and H to O within 1.3. Against PySCF's r²SCAN with all electrons in 11 small molecules, the gradients at In, Ga and Zn were on average 10 to 12% too small with the usual potentials, and 2 to 4% with semicore ones, which free the next s and p shells. With either they were about 4% too small at O, and 3% too large at H. In four cells of amorphous InGaZnO₄, semicore potentials raised In's by 10%, Ga's by 9% and Zn's by 4%. No value here is corrected for that. In five defects' cells with the usual potentials, a cutoff of 600 eV or four k-points moved an element's in r²SCAN by under 1% on average. No larger cell was tried, and no second code has repeated a film. Against seven measured couplings of Zn, Ga and O in crystalline oxides and hydroxides, r²SCAN's median miss was 20%, which misses our bar of 15%, LAK's 20% and HSE06's 18%. r²SCAN's were 20 to 26% too small at three Ga, 43% at the one Zn, and up to 17% too large at three O. With semicore potentials, which we tried afterwards, its median miss was 18%. We found none at In or H, or in a film. Sites with no such form, which can be most of them, give no value. Two sites that lead to one form count once, and a quantity is over those that have it in all its methods. The methods share their atoms, so they can agree on a difference that is only the sample's scatter."], "members": [{"member": "In:Ga:Zn = 2:0:1, cooled at 30 K/ps", "note": "Over 18 values, with a standard error of about 17. In 6, the form leaves a lasting rearrangement of the film. In 3, the form lies over another that a wider search found at its site.", "LAK": 242.0, "HSE06": 257.0}, {"member": "In:Ga:Zn = 2:1:1, cooled at 10 K/ps", "note": "Over 19 values, with a standard error of about 18. In 4, the form leaves a lasting rearrangement of the film. In 3, the form lies over another that a wider search found at its site.", "r²SCAN": 245.0, "HSE06": 258.0}, {"member": "In:Ga:Zn = 2:2:1, cooled at 10 K/ps", "note": "Over 11 values, with a standard error of about 29. In 5, the form leaves a lasting rearrangement of the film. In 3, the form lies over another that a wider search found at its site.", "r²SCAN": 242.0, "LAK": 240.0, "HSE06": 256.0}, {"member": "In:Ga:Zn = 2:3:1, cooled at 10 K/ps", "note": "Over 12 values, with a standard error of about 34. In 3, the form leaves a lasting rearrangement of the film. In 1, the form relaxes to another structure in HSE06. In 1, the form lies over another that a wider search found at its site.", "r²SCAN": 219.0, "LAK": 217.0, "HSE06": 231.0}]}, {"quantity": "the mean over a film of the size of ¹¹⁵In's C_Q at the nearest metal to an H on metal at charge −1, in MHz", "methods_and_checks": ["Plane-wave PAW DFT in VASP 6.6.1, with the potentials In_d, Ga_d_GW, Zn, O and H, at 450 eV, in a periodic amorphous cell of about 72 metal atoms, made self-consistent at the one k-point (¼, ¼, ¼). Each run begins with a rough one in PBEsol, which in a charged cell gives a BRMIX warning, as it starts from neutral atoms. Every run is a single point at a structure that r²SCAN relaxed in our DFT code, in a cell that a learned potential had quenched. A defect's structure is a minimum from a search about one site. It needn't be the lowest there, nor its charge the stable one. The cell has one defect for about 100 O, and a uniform background cancels any charge. Its O are matched to the perfect film's by the least movement, which also names any vacant site, and a distance from the defect is from the nearest of that site and its H. r²SCAN and LAK are meta-GGAs, and HSE06 is a screened hybrid. A quadrupole coupling, as NMR sees it, is C_Q = eQV_zz/h, where V_zz is the largest principal value in size of the electric field gradient at the nucleus, with the atoms at rest and no spin. η is that tensor's asymmetry, from 0 to 1, and near 1 the sign of C_Q means little. Q is 2.85783 for ²H, −25.58 for ¹⁷O, 772 for ¹¹⁵In, 107 for ⁷¹Ga and 122 for ⁶⁷Zn, in mb (Pyykkö, Mol. Phys. 116, 1328, 2018), the last good to 8%. The cores are frozen, so their polarisation is left out. The atoms described are any H, any hydroxyl's O, the nearest metal to any H on metal and, where electrons are trapped, the nearby metal or pair of metals whose spheres gain most s electrons in r²SCAN. Beside an H, those must also match the metals that hold the electrons in our DFT code. If that leaves no O or no metal, the most changed one is added, which is that within 4 Å whose 1s level the defect moves most, up or down. In, Ga and Zn count as bonded to O within 2.65, 2.35 and 2.5 Å, and to H within 2.45, 2.2 and 2.25, and H to O within 1.3. Against PySCF's r²SCAN with all electrons in 11 small molecules, the gradients at In, Ga and Zn were on average 10 to 12% too small with the usual potentials, and 2 to 4% with semicore ones, which free the next s and p shells. With either they were about 4% too small at O, and 3% too large at H. In four cells of amorphous InGaZnO₄, semicore potentials raised In's by 10%, Ga's by 9% and Zn's by 4%. No value here is corrected for that. In five defects' cells with the usual potentials, a cutoff of 600 eV or four k-points moved an element's in r²SCAN by under 1% on average. No larger cell was tried, and no second code has repeated a film. Against seven measured couplings of Zn, Ga and O in crystalline oxides and hydroxides, r²SCAN's median miss was 20%, which misses our bar of 15%, LAK's 20% and HSE06's 18%. r²SCAN's were 20 to 26% too small at three Ga, 43% at the one Zn, and up to 17% too large at three O. With semicore potentials, which we tried afterwards, its median miss was 18%. We found none at In or H, or in a film. Sites with no such form, which can be most of them, give no value. Two sites that lead to one form count once, and a quantity is over those that have it in all its methods. The methods share their atoms, so they can agree on a difference that is only the sample's scatter."], "members": [{"member": "In:Ga:Zn = 2:0:1, cooled at 30 K/ps", "note": "Over 17 values, with a standard error of about 18. In 17, the form is of a sort that usually isn't the lowest at this charge. In 2, the form relaxes to another structure in HSE06. In 6, the form leaves a lasting rearrangement of the film.", "r²SCAN": 249.0, "LAK": 248.0, "HSE06": 260.0}, {"member": "In:Ga:Zn = 2:1:1, cooled at 10 K/ps", "note": "Over 14 values, with a standard error of about 22. In 4, the form leaves a lasting rearrangement of the film. In 14, the form is of a sort that usually isn't the lowest at this charge. In 1, the form relaxes to another structure in HSE06."}, {"member": "In:Ga:Zn = 2:2:1, cooled at 10 K/ps", "note": "Over 15 values, with a standard error of about 35. In 15, the form is of a sort that usually isn't the lowest at this charge. In 5, the form leaves a lasting rearrangement of the film. In 1, the form relaxes to another structure in HSE06."}, {"member": "In:Ga:Zn = 2:3:1, cooled at 10 K/ps", "note": "Over 11 values, with a standard error of about 26. In 11, the form is of a sort that usually isn't the lowest at this charge. In 5, the form leaves a lasting rearrangement of the film. In 2, the form relaxes to another structure in HSE06. In 1, the form lies over another that a wider search found at its site."}]}, {"quantity": "the mean over a film of the size of ¹⁷O's C_Q at a hydroxyl's O at charge +1, in MHz", "methods_and_checks": ["Plane-wave PAW DFT in VASP 6.6.1, with the potentials In_d, Ga_d_GW, Zn, O and H, at 450 eV, in a periodic amorphous cell of about 72 metal atoms, made self-consistent at the one k-point (¼, ¼, ¼). Each run begins with a rough one in PBEsol, which in a charged cell gives a BRMIX warning, as it starts from neutral atoms. Every run is a single point at a structure that r²SCAN relaxed in our DFT code, in a cell that a learned potential had quenched. A defect's structure is a minimum from a search about one site. It needn't be the lowest there, nor its charge the stable one. The cell has one defect for about 100 O, and a uniform background cancels any charge. Its O are matched to the perfect film's by the least movement, which also names any vacant site, and a distance from the defect is from the nearest of that site and its H. r²SCAN and LAK are meta-GGAs, and HSE06 is a screened hybrid. A quadrupole coupling, as NMR sees it, is C_Q = eQV_zz/h, where V_zz is the largest principal value in size of the electric field gradient at the nucleus, with the atoms at rest and no spin. η is that tensor's asymmetry, from 0 to 1, and near 1 the sign of C_Q means little. Q is 2.85783 for ²H, −25.58 for ¹⁷O, 772 for ¹¹⁵In, 107 for ⁷¹Ga and 122 for ⁶⁷Zn, in mb (Pyykkö, Mol. Phys. 116, 1328, 2018), the last good to 8%. The cores are frozen, so their polarisation is left out. The atoms described are any H, any hydroxyl's O, the nearest metal to any H on metal and, where electrons are trapped, the nearby metal or pair of metals whose spheres gain most s electrons in r²SCAN. Beside an H, those must also match the metals that hold the electrons in our DFT code. If that leaves no O or no metal, the most changed one is added, which is that within 4 Å whose 1s level the defect moves most, up or down. In, Ga and Zn count as bonded to O within 2.65, 2.35 and 2.5 Å, and to H within 2.45, 2.2 and 2.25, and H to O within 1.3. Against PySCF's r²SCAN with all electrons in 11 small molecules, the gradients at In, Ga and Zn were on average 10 to 12% too small with the usual potentials, and 2 to 4% with semicore ones, which free the next s and p shells. With either they were about 4% too small at O, and 3% too large at H. In four cells of amorphous InGaZnO₄, semicore potentials raised In's by 10%, Ga's by 9% and Zn's by 4%. No value here is corrected for that. In five defects' cells with the usual potentials, a cutoff of 600 eV or four k-points moved an element's in r²SCAN by under 1% on average. No larger cell was tried, and no second code has repeated a film. Against seven measured couplings of Zn, Ga and O in crystalline oxides and hydroxides, r²SCAN's median miss was 20%, which misses our bar of 15%, LAK's 20% and HSE06's 18%. r²SCAN's were 20 to 26% too small at three Ga, 43% at the one Zn, and up to 17% too large at three O. With semicore potentials, which we tried afterwards, its median miss was 18%. We found none at In or H, or in a film. Sites with no such form, which can be most of them, give no value. Two sites that lead to one form count once, and a quantity is over those that have it in all its methods. The methods share their atoms, so they can agree on a difference that is only the sample's scatter."], "members": [{"member": "In:Ga:Zn = 2:0:1, cooled at 30 K/ps", "note": "Over 32 values, with a standard error of about 0.17. In 10, the form leaves a lasting rearrangement of the film. In 4, the form lies over another that a wider search found at its site. In 2, the form relaxes to another structure in HSE06.", "r²SCAN": 5.23, "LAK": 5.47, "HSE06": 5.28}, {"member": "In:Ga:Zn = 2:1:1, cooled at 10 K/ps", "note": "Over 33 values, with a standard error of about 0.18. In 7, the form leaves a lasting rearrangement of the film. In 1, the form relaxes to another structure in HSE06. In 4, the form lies over another that a wider search found at its site.", "r²SCAN": 5.31, "LAK": 5.51, "HSE06": 5.34}, {"member": "In:Ga:Zn = 2:2:1, cooled at 10 K/ps", "note": "Over 33 values, with a standard error of about 0.16. In 10, the form leaves a lasting rearrangement of the film. In 3, the form lies over another that a wider search found at its site.", "r²SCAN": 5.52, "LAK": 5.63, "HSE06": 5.6}, {"member": "In:Ga:Zn = 2:3:1, cooled at 10 K/ps", "note": "Over 34 values, with a standard error of about 0.14. In 9, the form leaves a lasting rearrangement of the film. In 4, the form lies over another that a wider search found at its site. In 1, the form relaxes to another structure in HSE06.", "r²SCAN": 5.58, "LAK": 5.75, "HSE06": 5.62}], "agreement": {"margin": 0.26, "all methods": {"on_each_member's_sign": {"agree": 4, "disagree": 0}, "on_each_pair's_order": {"agree": 1, "disagree": 0, "too_close_to_tell": 5}}, "LAK against r²SCAN": {"on_each_member's_sign": {"agree": 4, "disagree": 0}, "on_each_pair's_order": {"agree": 1, "disagree": 0, "too_close_to_tell": 5}, "mean_difference": 0.18, "mean_absolute_difference_as_percent_of_the_mean_size": 3.3, "mean_absolute_difference_in_changes_between_members_as_percent_of_their_mean_size": null}, "HSE06 against r²SCAN": {"on_each_member's_sign": {"agree": 4, "disagree": 0}, "on_each_pair's_order": {"agree": 3, "disagree": 0, "too_close_to_tell": 3}, "mean_difference": 0.05, "mean_absolute_difference_as_percent_of_the_mean_size": 0.9, "mean_absolute_difference_in_changes_between_members_as_percent_of_their_mean_size": null}}}, {"quantity": "the mean over a film of the size of ¹⁷O's C_Q at a hydroxyl's O at charge −1 (with two electrons trapped on metals), in MHz", "methods_and_checks": ["Plane-wave PAW DFT in VASP 6.6.1, with the potentials In_d, Ga_d_GW, Zn, O and H, at 450 eV, in a periodic amorphous cell of about 72 metal atoms, made self-consistent at the one k-point (¼, ¼, ¼). Each run begins with a rough one in PBEsol, which in a charged cell gives a BRMIX warning, as it starts from neutral atoms. Every run is a single point at a structure that r²SCAN relaxed in our DFT code, in a cell that a learned potential had quenched. A defect's structure is a minimum from a search about one site. It needn't be the lowest there, nor its charge the stable one. The cell has one defect for about 100 O, and a uniform background cancels any charge. Its O are matched to the perfect film's by the least movement, which also names any vacant site, and a distance from the defect is from the nearest of that site and its H. r²SCAN and LAK are meta-GGAs, and HSE06 is a screened hybrid. A quadrupole coupling, as NMR sees it, is C_Q = eQV_zz/h, where V_zz is the largest principal value in size of the electric field gradient at the nucleus, with the atoms at rest and no spin. η is that tensor's asymmetry, from 0 to 1, and near 1 the sign of C_Q means little. Q is 2.85783 for ²H, −25.58 for ¹⁷O, 772 for ¹¹⁵In, 107 for ⁷¹Ga and 122 for ⁶⁷Zn, in mb (Pyykkö, Mol. Phys. 116, 1328, 2018), the last good to 8%. The cores are frozen, so their polarisation is left out. The atoms described are any H, any hydroxyl's O, the nearest metal to any H on metal and, where electrons are trapped, the nearby metal or pair of metals whose spheres gain most s electrons in r²SCAN. Beside an H, those must also match the metals that hold the electrons in our DFT code. If that leaves no O or no metal, the most changed one is added, which is that within 4 Å whose 1s level the defect moves most, up or down. In, Ga and Zn count as bonded to O within 2.65, 2.35 and 2.5 Å, and to H within 2.45, 2.2 and 2.25, and H to O within 1.3. Against PySCF's r²SCAN with all electrons in 11 small molecules, the gradients at In, Ga and Zn were on average 10 to 12% too small with the usual potentials, and 2 to 4% with semicore ones, which free the next s and p shells. With either they were about 4% too small at O, and 3% too large at H. In four cells of amorphous InGaZnO₄, semicore potentials raised In's by 10%, Ga's by 9% and Zn's by 4%. No value here is corrected for that. In five defects' cells with the usual potentials, a cutoff of 600 eV or four k-points moved an element's in r²SCAN by under 1% on average. No larger cell was tried, and no second code has repeated a film. Against seven measured couplings of Zn, Ga and O in crystalline oxides and hydroxides, r²SCAN's median miss was 20%, which misses our bar of 15%, LAK's 20% and HSE06's 18%. r²SCAN's were 20 to 26% too small at three Ga, 43% at the one Zn, and up to 17% too large at three O. With semicore potentials, which we tried afterwards, its median miss was 18%. We found none at In or H, or in a film. Sites with no such form, which can be most of them, give no value. Two sites that lead to one form count once, and a quantity is over those that have it in all its methods. The methods share their atoms, so they can agree on a difference that is only the sample's scatter."], "members": [{"member": "In:Ga:Zn = 2:0:1, cooled at 30 K/ps", "note": "Over 33 values, with a standard error of about 0.14. In 18, the form leaves a lasting rearrangement of the film. In 33, the form is of a sort that in HSE06 is almost never as stable as charge +1, except in Ga-rich films with no In. In 28, the form is shallow in r²SCAN, and may ionise in a larger cell. In 8, the form lies over another that a wider search found at its site. In 4, the form relaxes to another structure in HSE06.", "r²SCAN": 5.41, "LAK": 5.73, "HSE06": 5.43}, {"member": "In:Ga:Zn = 2:1:1, cooled at 10 K/ps", "note": "Over 33 values, with a standard error of about 0.18. In 20, the form is shallow in r²SCAN, and may ionise in a larger cell. In 17, the form leaves a lasting rearrangement of the film. In 33, the form is of a sort that in HSE06 is almost never as stable as charge +1, except in Ga-rich films with no In. In 5, the form lies over another that a wider search found at its site. In 5, the form relaxes to another structure in HSE06.", "r²SCAN": 5.33, "LAK": 5.58, "HSE06": 5.37}, {"member": "In:Ga:Zn = 2:2:1, cooled at 10 K/ps", "note": "Over 33 values, with a standard error of about 0.19. In 10, the form is shallow in r²SCAN, and may ionise in a larger cell. In 33, the form is of a sort that in HSE06 is almost never as stable as charge +1, except in Ga-rich films with no In. In 14, the form leaves a lasting rearrangement of the film. In 7, the form lies over another that a wider search found at its site. In 4, the form relaxes to another structure in HSE06.", "r²SCAN": 5.38, "LAK": 5.57, "HSE06": 5.44}, {"member": "In:Ga:Zn = 2:3:1, cooled at 10 K/ps", "note": "Over 34 values, with a standard error of about 0.16. In 14, the form is shallow in r²SCAN, and may ionise in a larger cell. In 7, the form lies over another that a wider search found at its site. In 34, the form is of a sort that in HSE06 is almost never as stable as charge +1, except in Ga-rich films with no In. In 14, the form leaves a lasting rearrangement of the film. In 2, the form relaxes to another structure in HSE06.", "r²SCAN": 5.53, "LAK": 5.69, "HSE06": 5.6}], "agreement": {"margin": 0.27, "all methods": {"on_each_member's_sign": {"agree": 4, "disagree": 0}, "on_each_pair's_order": {"agree": 0, "disagree": 0, "too_close_to_tell": 6}}, "LAK against r²SCAN": {"on_each_member's_sign": {"agree": 4, "disagree": 0}, "on_each_pair's_order": {"agree": 0, "disagree": 0, "too_close_to_tell": 6}, "mean_difference": 0.23, "mean_absolute_difference_as_percent_of_the_mean_size": 4.2, "mean_absolute_difference_in_changes_between_members_as_percent_of_their_mean_size": null}, "HSE06 against r²SCAN": {"on_each_member's_sign": {"agree": 4, "disagree": 0}, "on_each_pair's_order": {"agree": 0, "disagree": 0, "too_close_to_tell": 6}, "mean_difference": 0.0475, "mean_absolute_difference_as_percent_of_the_mean_size": 0.9, "mean_absolute_difference_in_changes_between_members_as_percent_of_their_mean_size": null}}}, {"quantity": "the mean over a film of the size of ¹⁷O's C_Q at the most changed O within 4 Å at charge −1, in MHz", "methods_and_checks": ["Plane-wave PAW DFT in VASP 6.6.1, with the potentials In_d, Ga_d_GW, Zn, O and H, at 450 eV, in a periodic amorphous cell of about 72 metal atoms, made self-consistent at the one k-point (¼, ¼, ¼). Each run begins with a rough one in PBEsol, which in a charged cell gives a BRMIX warning, as it starts from neutral atoms. Every run is a single point at a structure that r²SCAN relaxed in our DFT code, in a cell that a learned potential had quenched. A defect's structure is a minimum from a search about one site. It needn't be the lowest there, nor its charge the stable one. The cell has one defect for about 100 O, and a uniform background cancels any charge. Its O are matched to the perfect film's by the least movement, which also names any vacant site, and a distance from the defect is from the nearest of that site and its H. r²SCAN and LAK are meta-GGAs, and HSE06 is a screened hybrid. A quadrupole coupling, as NMR sees it, is C_Q = eQV_zz/h, where V_zz is the largest principal value in size of the electric field gradient at the nucleus, with the atoms at rest and no spin. η is that tensor's asymmetry, from 0 to 1, and near 1 the sign of C_Q means little. Q is 2.85783 for ²H, −25.58 for ¹⁷O, 772 for ¹¹⁵In, 107 for ⁷¹Ga and 122 for ⁶⁷Zn, in mb (Pyykkö, Mol. Phys. 116, 1328, 2018), the last good to 8%. The cores are frozen, so their polarisation is left out. The atoms described are any H, any hydroxyl's O, the nearest metal to any H on metal and, where electrons are trapped, the nearby metal or pair of metals whose spheres gain most s electrons in r²SCAN. Beside an H, those must also match the metals that hold the electrons in our DFT code. If that leaves no O or no metal, the most changed one is added, which is that within 4 Å whose 1s level the defect moves most, up or down. In, Ga and Zn count as bonded to O within 2.65, 2.35 and 2.5 Å, and to H within 2.45, 2.2 and 2.25, and H to O within 1.3. Against PySCF's r²SCAN with all electrons in 11 small molecules, the gradients at In, Ga and Zn were on average 10 to 12% too small with the usual potentials, and 2 to 4% with semicore ones, which free the next s and p shells. With either they were about 4% too small at O, and 3% too large at H. In four cells of amorphous InGaZnO₄, semicore potentials raised In's by 10%, Ga's by 9% and Zn's by 4%. No value here is corrected for that. In five defects' cells with the usual potentials, a cutoff of 600 eV or four k-points moved an element's in r²SCAN by under 1% on average. No larger cell was tried, and no second code has repeated a film. Against seven measured couplings of Zn, Ga and O in crystalline oxides and hydroxides, r²SCAN's median miss was 20%, which misses our bar of 15%, LAK's 20% and HSE06's 18%. r²SCAN's were 20 to 26% too small at three Ga, 43% at the one Zn, and up to 17% too large at three O. With semicore potentials, which we tried afterwards, its median miss was 18%. We found none at In or H, or in a film. Sites with no such form, which can be most of them, give no value. Two sites that lead to one form count once, and a quantity is over those that have it in all its methods. The methods share their atoms, so they can agree on a difference that is only the sample's scatter."], "members": [{"member": "In:Ga:Zn = 2:0:1, cooled at 30 K/ps", "note": "Over 33 values, with a standard error of about 0.21. In 33, the form is of a sort that usually isn't the lowest at this charge. In 1, the form lies over another that a wider search found at its site. In 2, the form relaxes to another structure in HSE06. In 10, the form leaves a lasting rearrangement of the film. In 1, the form is shallow in r²SCAN, and may ionise in a larger cell.", "r²SCAN": 3.41, "LAK": 3.19, "HSE06": 3.59}, {"member": "In:Ga:Zn = 2:1:1, cooled at 10 K/ps", "note": "Over 32 values, with a standard error of about 0.21. In 9, the form leaves a lasting rearrangement of the film. In 32, the form is of a sort that usually isn't the lowest at this charge. In 1, the form relaxes to another structure in HSE06.", "r²SCAN": 3.7, "LAK": 3.47, "HSE06": 3.85}, {"member": "In:Ga:Zn = 2:2:1, cooled at 10 K/ps", "note": "Over 32 values, with a standard error of about 0.25. In 32, the form is of a sort that usually isn't the lowest at this charge. In 12, the form leaves a lasting rearrangement of the film. In 1, the form relaxes to another structure in HSE06."}, {"member": "In:Ga:Zn = 2:3:1, cooled at 10 K/ps", "note": "Over 32 values, with a standard error of about 0.22. In 32, the form is of a sort that usually isn't the lowest at this charge. In 15, the form leaves a lasting rearrangement of the film. In 2, the form relaxes to another structure in HSE06. In 1, the form lies over another that a wider search found at its site.", "r²SCAN": 4.42, "LAK": 4.16, "HSE06": 4.59}]}, {"quantity": "the mean over a film of the size of ⁶⁷Zn's C_Q at a metal with a share of the trapped electrons at charge −1 (with two electrons trapped on metals), in MHz", "methods_and_checks": ["Plane-wave PAW DFT in VASP 6.6.1, with the potentials In_d, Ga_d_GW, Zn, O and H, at 450 eV, in a periodic amorphous cell of about 72 metal atoms, made self-consistent at the one k-point (¼, ¼, ¼). Each run begins with a rough one in PBEsol, which in a charged cell gives a BRMIX warning, as it starts from neutral atoms. Every run is a single point at a structure that r²SCAN relaxed in our DFT code, in a cell that a learned potential had quenched. A defect's structure is a minimum from a search about one site. It needn't be the lowest there, nor its charge the stable one. The cell has one defect for about 100 O, and a uniform background cancels any charge. Its O are matched to the perfect film's by the least movement, which also names any vacant site, and a distance from the defect is from the nearest of that site and its H. r²SCAN and LAK are meta-GGAs, and HSE06 is a screened hybrid. A quadrupole coupling, as NMR sees it, is C_Q = eQV_zz/h, where V_zz is the largest principal value in size of the electric field gradient at the nucleus, with the atoms at rest and no spin. η is that tensor's asymmetry, from 0 to 1, and near 1 the sign of C_Q means little. Q is 2.85783 for ²H, −25.58 for ¹⁷O, 772 for ¹¹⁵In, 107 for ⁷¹Ga and 122 for ⁶⁷Zn, in mb (Pyykkö, Mol. Phys. 116, 1328, 2018), the last good to 8%. The cores are frozen, so their polarisation is left out. The atoms described are any H, any hydroxyl's O, the nearest metal to any H on metal and, where electrons are trapped, the nearby metal or pair of metals whose spheres gain most s electrons in r²SCAN. Beside an H, those must also match the metals that hold the electrons in our DFT code. If that leaves no O or no metal, the most changed one is added, which is that within 4 Å whose 1s level the defect moves most, up or down. In, Ga and Zn count as bonded to O within 2.65, 2.35 and 2.5 Å, and to H within 2.45, 2.2 and 2.25, and H to O within 1.3. Against PySCF's r²SCAN with all electrons in 11 small molecules, the gradients at In, Ga and Zn were on average 10 to 12% too small with the usual potentials, and 2 to 4% with semicore ones, which free the next s and p shells. With either they were about 4% too small at O, and 3% too large at H. In four cells of amorphous InGaZnO₄, semicore potentials raised In's by 10%, Ga's by 9% and Zn's by 4%. No value here is corrected for that. In five defects' cells with the usual potentials, a cutoff of 600 eV or four k-points moved an element's in r²SCAN by under 1% on average. No larger cell was tried, and no second code has repeated a film. Against seven measured couplings of Zn, Ga and O in crystalline oxides and hydroxides, r²SCAN's median miss was 20%, which misses our bar of 15%, LAK's 20% and HSE06's 18%. r²SCAN's were 20 to 26% too small at three Ga, 43% at the one Zn, and up to 17% too large at three O. With semicore potentials, which we tried afterwards, its median miss was 18%. We found none at In or H, or in a film. Sites with no such form, which can be most of them, give no value. Two sites that lead to one form count once, and a quantity is over those that have it in all its methods. The methods share their atoms, so they can agree on a difference that is only the sample's scatter."], "members": [{"member": "In:Ga:Zn = 2:0:1, cooled at 30 K/ps", "note": "Over 6 values, with a standard error of about 2.8. In 5, the form is shallow in r²SCAN, and may ionise in a larger cell. In 3, the form leaves a lasting rearrangement of the film. In 6, the form is of a sort that in HSE06 is almost never as stable as charge +1, except in Ga-rich films with no In. In 1, the form relaxes to another structure in HSE06. In 1, the form lies over another that a wider search found at its site.", "r²SCAN": 21.4, "LAK": 21.7}, {"member": "In:Ga:Zn = 2:2:1, cooled at 10 K/ps", "note": "Over 6 values, with a standard error of about 4.1. In 3, the form leaves a lasting rearrangement of the film. In 6, the form is of a sort that in HSE06 is almost never as stable as charge +1, except in Ga-rich films with no In. In 3, the form is shallow in r²SCAN, and may ionise in a larger cell. In 1, the form lies over another that a wider search found at its site. In 1, the form relaxes to another structure in HSE06.", "r²SCAN": 23.5, "LAK": 24.4, "HSE06": 24.4}, {"member": "In:Ga:Zn = 2:3:1, cooled at 10 K/ps", "note": "Over 4 values, with a standard error of about 3.1. In 2, the form is shallow in r²SCAN, and may ionise in a larger cell. In 4, the form is of a sort that in HSE06 is almost never as stable as charge +1, except in Ga-rich films with no In. In 2, the form leaves a lasting rearrangement of the film. In 1, the form lies over another that a wider search found at its site.", "r²SCAN": 15.7, "LAK": 15.7, "HSE06": 15.8}]}, {"quantity": "the mean over a film of the size of ⁶⁷Zn's C_Q at the most changed metal within 4 Å at charge +1, in MHz", "methods_and_checks": ["Plane-wave PAW DFT in VASP 6.6.1, with the potentials In_d, Ga_d_GW, Zn, O and H, at 450 eV, in a periodic amorphous cell of about 72 metal atoms, made self-consistent at the one k-point (¼, ¼, ¼). Each run begins with a rough one in PBEsol, which in a charged cell gives a BRMIX warning, as it starts from neutral atoms. Every run is a single point at a structure that r²SCAN relaxed in our DFT code, in a cell that a learned potential had quenched. A defect's structure is a minimum from a search about one site. It needn't be the lowest there, nor its charge the stable one. The cell has one defect for about 100 O, and a uniform background cancels any charge. Its O are matched to the perfect film's by the least movement, which also names any vacant site, and a distance from the defect is from the nearest of that site and its H. r²SCAN and LAK are meta-GGAs, and HSE06 is a screened hybrid. A quadrupole coupling, as NMR sees it, is C_Q = eQV_zz/h, where V_zz is the largest principal value in size of the electric field gradient at the nucleus, with the atoms at rest and no spin. η is that tensor's asymmetry, from 0 to 1, and near 1 the sign of C_Q means little. Q is 2.85783 for ²H, −25.58 for ¹⁷O, 772 for ¹¹⁵In, 107 for ⁷¹Ga and 122 for ⁶⁷Zn, in mb (Pyykkö, Mol. Phys. 116, 1328, 2018), the last good to 8%. The cores are frozen, so their polarisation is left out. The atoms described are any H, any hydroxyl's O, the nearest metal to any H on metal and, where electrons are trapped, the nearby metal or pair of metals whose spheres gain most s electrons in r²SCAN. Beside an H, those must also match the metals that hold the electrons in our DFT code. If that leaves no O or no metal, the most changed one is added, which is that within 4 Å whose 1s level the defect moves most, up or down. In, Ga and Zn count as bonded to O within 2.65, 2.35 and 2.5 Å, and to H within 2.45, 2.2 and 2.25, and H to O within 1.3. Against PySCF's r²SCAN with all electrons in 11 small molecules, the gradients at In, Ga and Zn were on average 10 to 12% too small with the usual potentials, and 2 to 4% with semicore ones, which free the next s and p shells. With either they were about 4% too small at O, and 3% too large at H. In four cells of amorphous InGaZnO₄, semicore potentials raised In's by 10%, Ga's by 9% and Zn's by 4%. No value here is corrected for that. In five defects' cells with the usual potentials, a cutoff of 600 eV or four k-points moved an element's in r²SCAN by under 1% on average. No larger cell was tried, and no second code has repeated a film. Against seven measured couplings of Zn, Ga and O in crystalline oxides and hydroxides, r²SCAN's median miss was 20%, which misses our bar of 15%, LAK's 20% and HSE06's 18%. r²SCAN's were 20 to 26% too small at three Ga, 43% at the one Zn, and up to 17% too large at three O. With semicore potentials, which we tried afterwards, its median miss was 18%. We found none at In or H, or in a film. Sites with no such form, which can be most of them, give no value. Two sites that lead to one form count once, and a quantity is over those that have it in all its methods. The methods share their atoms, so they can agree on a difference that is only the sample's scatter."], "members": [{"member": "In:Ga:Zn = 2:0:1, cooled at 30 K/ps", "note": "Over 14 values, with a standard error of about 2.8. In 4, the form leaves a lasting rearrangement of the film. In 1, the form lies over another that a wider search found at its site. In 2, the form relaxes to another structure in HSE06.", "r²SCAN": 26.2, "LAK": 26.7, "HSE06": 26.7}, {"member": "In:Ga:Zn = 2:1:1, cooled at 10 K/ps", "note": "Over 7 values, with a standard error of about 6.5. In 2, the form leaves a lasting rearrangement of the film. In 1, the form relaxes to another structure in HSE06.", "r²SCAN": 31.7, "LAK": 32.2, "HSE06": 32.3}, {"member": "In:Ga:Zn = 2:2:1, cooled at 10 K/ps", "note": "Over 11 values, with a standard error of about 2.0. In 2, the form leaves a lasting rearrangement of the film.", "r²SCAN": 24.0, "LAK": 24.4, "HSE06": 24.8}], "agreement": {"margin": 9.2, "all methods": {"on_each_member's_sign": {"agree": 3, "disagree": 0}, "on_each_pair's_order": {"agree": 0, "disagree": 0, "too_close_to_tell": 3}}, "LAK against r²SCAN": {"on_each_member's_sign": {"agree": 3, "disagree": 0}, "on_each_pair's_order": {"agree": 0, "disagree": 0, "too_close_to_tell": 3}, "mean_difference": 0.467, "mean_absolute_difference_as_percent_of_the_mean_size": 1.7, "mean_absolute_difference_in_changes_between_members_as_percent_of_their_mean_size": null}, "HSE06 against r²SCAN": {"on_each_member's_sign": {"agree": 3, "disagree": 0}, "on_each_pair's_order": {"agree": 0, "disagree": 0, "too_close_to_tell": 3}, "mean_difference": 0.633, "mean_absolute_difference_as_percent_of_the_mean_size": 2.3, "mean_absolute_difference_in_changes_between_members_as_percent_of_their_mean_size": null}}}, {"quantity": "the mean over a film of the size of ⁶⁷Zn's C_Q at the nearest metal to an H on metal at charge −1, in MHz", "methods_and_checks": ["Plane-wave PAW DFT in VASP 6.6.1, with the potentials In_d, Ga_d_GW, Zn, O and H, at 450 eV, in a periodic amorphous cell of about 72 metal atoms, made self-consistent at the one k-point (¼, ¼, ¼). Each run begins with a rough one in PBEsol, which in a charged cell gives a BRMIX warning, as it starts from neutral atoms. Every run is a single point at a structure that r²SCAN relaxed in our DFT code, in a cell that a learned potential had quenched. A defect's structure is a minimum from a search about one site. It needn't be the lowest there, nor its charge the stable one. The cell has one defect for about 100 O, and a uniform background cancels any charge. Its O are matched to the perfect film's by the least movement, which also names any vacant site, and a distance from the defect is from the nearest of that site and its H. r²SCAN and LAK are meta-GGAs, and HSE06 is a screened hybrid. A quadrupole coupling, as NMR sees it, is C_Q = eQV_zz/h, where V_zz is the largest principal value in size of the electric field gradient at the nucleus, with the atoms at rest and no spin. η is that tensor's asymmetry, from 0 to 1, and near 1 the sign of C_Q means little. Q is 2.85783 for ²H, −25.58 for ¹⁷O, 772 for ¹¹⁵In, 107 for ⁷¹Ga and 122 for ⁶⁷Zn, in mb (Pyykkö, Mol. Phys. 116, 1328, 2018), the last good to 8%. The cores are frozen, so their polarisation is left out. The atoms described are any H, any hydroxyl's O, the nearest metal to any H on metal and, where electrons are trapped, the nearby metal or pair of metals whose spheres gain most s electrons in r²SCAN. Beside an H, those must also match the metals that hold the electrons in our DFT code. If that leaves no O or no metal, the most changed one is added, which is that within 4 Å whose 1s level the defect moves most, up or down. In, Ga and Zn count as bonded to O within 2.65, 2.35 and 2.5 Å, and to H within 2.45, 2.2 and 2.25, and H to O within 1.3. Against PySCF's r²SCAN with all electrons in 11 small molecules, the gradients at In, Ga and Zn were on average 10 to 12% too small with the usual potentials, and 2 to 4% with semicore ones, which free the next s and p shells. With either they were about 4% too small at O, and 3% too large at H. In four cells of amorphous InGaZnO₄, semicore potentials raised In's by 10%, Ga's by 9% and Zn's by 4%. No value here is corrected for that. In five defects' cells with the usual potentials, a cutoff of 600 eV or four k-points moved an element's in r²SCAN by under 1% on average. No larger cell was tried, and no second code has repeated a film. Against seven measured couplings of Zn, Ga and O in crystalline oxides and hydroxides, r²SCAN's median miss was 20%, which misses our bar of 15%, LAK's 20% and HSE06's 18%. r²SCAN's were 20 to 26% too small at three Ga, 43% at the one Zn, and up to 17% too large at three O. With semicore potentials, which we tried afterwards, its median miss was 18%. We found none at In or H, or in a film. Sites with no such form, which can be most of them, give no value. Two sites that lead to one form count once, and a quantity is over those that have it in all its methods. The methods share their atoms, so they can agree on a difference that is only the sample's scatter."], "members": [{"member": "In:Ga:Zn = 2:0:1, cooled at 30 K/ps", "note": "Over 16 values, with a standard error of about 1.1. In 16, the form is of a sort that usually isn't the lowest at this charge. In 1, the form lies over another that a wider search found at its site. In 4, the form leaves a lasting rearrangement of the film. In 1, the form is shallow in r²SCAN, and may ionise in a larger cell."}, {"member": "In:Ga:Zn = 2:1:1, cooled at 10 K/ps", "note": "Over 10 values, with a standard error of about 2.5. In 10, the form is of a sort that usually isn't the lowest at this charge. In 3, the form leaves a lasting rearrangement of the film."}, {"member": "In:Ga:Zn = 2:2:1, cooled at 10 K/ps", "note": "Over 7 values, with a standard error of about 5.7. In 3, the form leaves a lasting rearrangement of the film. In 7, the form is of a sort that usually isn't the lowest at this charge."}, {"member": "In:Ga:Zn = 2:3:1, cooled at 10 K/ps", "note": "Over 6 values, with a standard error of about 5.2. In 6, the form is of a sort that usually isn't the lowest at this charge. In 2, the form leaves a lasting rearrangement of the film.", "r²SCAN": 22.1, "LAK": 22.4, "HSE06": 22.9}]}, {"quantity": "the mean over a film of the size of ⁷¹Ga's C_Q at a metal with a share of the trapped electrons at charge −1 (with two electrons trapped on metals), in MHz", "methods_and_checks": ["Plane-wave PAW DFT in VASP 6.6.1, with the potentials In_d, Ga_d_GW, Zn, O and H, at 450 eV, in a periodic amorphous cell of about 72 metal atoms, made self-consistent at the one k-point (¼, ¼, ¼). Each run begins with a rough one in PBEsol, which in a charged cell gives a BRMIX warning, as it starts from neutral atoms. Every run is a single point at a structure that r²SCAN relaxed in our DFT code, in a cell that a learned potential had quenched. A defect's structure is a minimum from a search about one site. It needn't be the lowest there, nor its charge the stable one. The cell has one defect for about 100 O, and a uniform background cancels any charge. Its O are matched to the perfect film's by the least movement, which also names any vacant site, and a distance from the defect is from the nearest of that site and its H. r²SCAN and LAK are meta-GGAs, and HSE06 is a screened hybrid. A quadrupole coupling, as NMR sees it, is C_Q = eQV_zz/h, where V_zz is the largest principal value in size of the electric field gradient at the nucleus, with the atoms at rest and no spin. η is that tensor's asymmetry, from 0 to 1, and near 1 the sign of C_Q means little. Q is 2.85783 for ²H, −25.58 for ¹⁷O, 772 for ¹¹⁵In, 107 for ⁷¹Ga and 122 for ⁶⁷Zn, in mb (Pyykkö, Mol. Phys. 116, 1328, 2018), the last good to 8%. The cores are frozen, so their polarisation is left out. The atoms described are any H, any hydroxyl's O, the nearest metal to any H on metal and, where electrons are trapped, the nearby metal or pair of metals whose spheres gain most s electrons in r²SCAN. Beside an H, those must also match the metals that hold the electrons in our DFT code. If that leaves no O or no metal, the most changed one is added, which is that within 4 Å whose 1s level the defect moves most, up or down. In, Ga and Zn count as bonded to O within 2.65, 2.35 and 2.5 Å, and to H within 2.45, 2.2 and 2.25, and H to O within 1.3. Against PySCF's r²SCAN with all electrons in 11 small molecules, the gradients at In, Ga and Zn were on average 10 to 12% too small with the usual potentials, and 2 to 4% with semicore ones, which free the next s and p shells. With either they were about 4% too small at O, and 3% too large at H. In four cells of amorphous InGaZnO₄, semicore potentials raised In's by 10%, Ga's by 9% and Zn's by 4%. No value here is corrected for that. In five defects' cells with the usual potentials, a cutoff of 600 eV or four k-points moved an element's in r²SCAN by under 1% on average. No larger cell was tried, and no second code has repeated a film. Against seven measured couplings of Zn, Ga and O in crystalline oxides and hydroxides, r²SCAN's median miss was 20%, which misses our bar of 15%, LAK's 20% and HSE06's 18%. r²SCAN's were 20 to 26% too small at three Ga, 43% at the one Zn, and up to 17% too large at three O. With semicore potentials, which we tried afterwards, its median miss was 18%. We found none at In or H, or in a film. Sites with no such form, which can be most of them, give no value. Two sites that lead to one form count once, and a quantity is over those that have it in all its methods. The methods share their atoms, so they can agree on a difference that is only the sample's scatter."], "members": [{"member": "In:Ga:Zn = 2:1:1, cooled at 10 K/ps", "note": "Over 5 values, with a standard error of about 3.8. In 2, the form is shallow in r²SCAN, and may ionise in a larger cell. In 3, the form leaves a lasting rearrangement of the film. In 5, the form is of a sort that in HSE06 is almost never as stable as charge +1, except in Ga-rich films with no In. In 1, the form lies over another that a wider search found at its site. In 1, the form relaxes to another structure in HSE06.", "r²SCAN": 20.0, "LAK": 21.1, "HSE06": 20.8}, {"member": "In:Ga:Zn = 2:2:1, cooled at 10 K/ps", "note": "Over 10 values, with a standard error of about 2.0. In 10, the form is of a sort that in HSE06 is almost never as stable as charge +1, except in Ga-rich films with no In. In 3, the form leaves a lasting rearrangement of the film. In 3, the form is shallow in r²SCAN, and may ionise in a larger cell. In 2, the form lies over another that a wider search found at its site. In 2, the form relaxes to another structure in HSE06.", "LAK": 24.1, "HSE06": 23.7}, {"member": "In:Ga:Zn = 2:3:1, cooled at 10 K/ps", "note": "Over 20 values, with a standard error of about 1.6. In 4, the form is shallow in r²SCAN, and may ionise in a larger cell. In 5, the form lies over another that a wider search found at its site. In 20, the form is of a sort that in HSE06 is almost never as stable as charge +1, except in Ga-rich films with no In. In 11, the form leaves a lasting rearrangement of the film. In 2, the form relaxes to another structure in HSE06.", "r²SCAN": 22.8, "LAK": 24.0, "HSE06": 23.8}]}, {"quantity": "the mean over a film of the size of ⁷¹Ga's C_Q at the most changed metal within 4 Å at charge +1, in MHz", "methods_and_checks": ["Plane-wave PAW DFT in VASP 6.6.1, with the potentials In_d, Ga_d_GW, Zn, O and H, at 450 eV, in a periodic amorphous cell of about 72 metal atoms, made self-consistent at the one k-point (¼, ¼, ¼). Each run begins with a rough one in PBEsol, which in a charged cell gives a BRMIX warning, as it starts from neutral atoms. Every run is a single point at a structure that r²SCAN relaxed in our DFT code, in a cell that a learned potential had quenched. A defect's structure is a minimum from a search about one site. It needn't be the lowest there, nor its charge the stable one. The cell has one defect for about 100 O, and a uniform background cancels any charge. Its O are matched to the perfect film's by the least movement, which also names any vacant site, and a distance from the defect is from the nearest of that site and its H. r²SCAN and LAK are meta-GGAs, and HSE06 is a screened hybrid. A quadrupole coupling, as NMR sees it, is C_Q = eQV_zz/h, where V_zz is the largest principal value in size of the electric field gradient at the nucleus, with the atoms at rest and no spin. η is that tensor's asymmetry, from 0 to 1, and near 1 the sign of C_Q means little. Q is 2.85783 for ²H, −25.58 for ¹⁷O, 772 for ¹¹⁵In, 107 for ⁷¹Ga and 122 for ⁶⁷Zn, in mb (Pyykkö, Mol. Phys. 116, 1328, 2018), the last good to 8%. The cores are frozen, so their polarisation is left out. The atoms described are any H, any hydroxyl's O, the nearest metal to any H on metal and, where electrons are trapped, the nearby metal or pair of metals whose spheres gain most s electrons in r²SCAN. Beside an H, those must also match the metals that hold the electrons in our DFT code. If that leaves no O or no metal, the most changed one is added, which is that within 4 Å whose 1s level the defect moves most, up or down. In, Ga and Zn count as bonded to O within 2.65, 2.35 and 2.5 Å, and to H within 2.45, 2.2 and 2.25, and H to O within 1.3. Against PySCF's r²SCAN with all electrons in 11 small molecules, the gradients at In, Ga and Zn were on average 10 to 12% too small with the usual potentials, and 2 to 4% with semicore ones, which free the next s and p shells. With either they were about 4% too small at O, and 3% too large at H. In four cells of amorphous InGaZnO₄, semicore potentials raised In's by 10%, Ga's by 9% and Zn's by 4%. No value here is corrected for that. In five defects' cells with the usual potentials, a cutoff of 600 eV or four k-points moved an element's in r²SCAN by under 1% on average. No larger cell was tried, and no second code has repeated a film. Against seven measured couplings of Zn, Ga and O in crystalline oxides and hydroxides, r²SCAN's median miss was 20%, which misses our bar of 15%, LAK's 20% and HSE06's 18%. r²SCAN's were 20 to 26% too small at three Ga, 43% at the one Zn, and up to 17% too large at three O. With semicore potentials, which we tried afterwards, its median miss was 18%. We found none at In or H, or in a film. Sites with no such form, which can be most of them, give no value. Two sites that lead to one form count once, and a quantity is over those that have it in all its methods. The methods share their atoms, so they can agree on a difference that is only the sample's scatter."], "members": [{"member": "In:Ga:Zn = 2:1:1, cooled at 10 K/ps", "note": "Over 7 values, with a standard error of about 1.5. In 1, the form leaves a lasting rearrangement of the film. In 1, the form lies over another that a wider search found at its site.", "r²SCAN": 19.4, "HSE06": 20.2}, {"member": "In:Ga:Zn = 2:2:1, cooled at 10 K/ps", "note": "Over 11 values, with a standard error of about 2.6. In 3, the form leaves a lasting rearrangement of the film.", "r²SCAN": 21.5, "LAK": 21.7, "HSE06": 22.4}, {"member": "In:Ga:Zn = 2:3:1, cooled at 10 K/ps", "note": "Over 20 values, with a standard error of about 1.5. In 3, the form lies over another that a wider search found at its site. In 5, the form leaves a lasting rearrangement of the film.", "r²SCAN": 17.8, "HSE06": 18.5}]}, {"quantity": "the mean over a film of the size of ⁷¹Ga's C_Q at the nearest metal to an H on metal at charge −1, in MHz", "methods_and_checks": ["Plane-wave PAW DFT in VASP 6.6.1, with the potentials In_d, Ga_d_GW, Zn, O and H, at 450 eV, in a periodic amorphous cell of about 72 metal atoms, made self-consistent at the one k-point (¼, ¼, ¼). Each run begins with a rough one in PBEsol, which in a charged cell gives a BRMIX warning, as it starts from neutral atoms. Every run is a single point at a structure that r²SCAN relaxed in our DFT code, in a cell that a learned potential had quenched. A defect's structure is a minimum from a search about one site. It needn't be the lowest there, nor its charge the stable one. The cell has one defect for about 100 O, and a uniform background cancels any charge. Its O are matched to the perfect film's by the least movement, which also names any vacant site, and a distance from the defect is from the nearest of that site and its H. r²SCAN and LAK are meta-GGAs, and HSE06 is a screened hybrid. A quadrupole coupling, as NMR sees it, is C_Q = eQV_zz/h, where V_zz is the largest principal value in size of the electric field gradient at the nucleus, with the atoms at rest and no spin. η is that tensor's asymmetry, from 0 to 1, and near 1 the sign of C_Q means little. Q is 2.85783 for ²H, −25.58 for ¹⁷O, 772 for ¹¹⁵In, 107 for ⁷¹Ga and 122 for ⁶⁷Zn, in mb (Pyykkö, Mol. Phys. 116, 1328, 2018), the last good to 8%. The cores are frozen, so their polarisation is left out. The atoms described are any H, any hydroxyl's O, the nearest metal to any H on metal and, where electrons are trapped, the nearby metal or pair of metals whose spheres gain most s electrons in r²SCAN. Beside an H, those must also match the metals that hold the electrons in our DFT code. If that leaves no O or no metal, the most changed one is added, which is that within 4 Å whose 1s level the defect moves most, up or down. In, Ga and Zn count as bonded to O within 2.65, 2.35 and 2.5 Å, and to H within 2.45, 2.2 and 2.25, and H to O within 1.3. Against PySCF's r²SCAN with all electrons in 11 small molecules, the gradients at In, Ga and Zn were on average 10 to 12% too small with the usual potentials, and 2 to 4% with semicore ones, which free the next s and p shells. With either they were about 4% too small at O, and 3% too large at H. In four cells of amorphous InGaZnO₄, semicore potentials raised In's by 10%, Ga's by 9% and Zn's by 4%. No value here is corrected for that. In five defects' cells with the usual potentials, a cutoff of 600 eV or four k-points moved an element's in r²SCAN by under 1% on average. No larger cell was tried, and no second code has repeated a film. Against seven measured couplings of Zn, Ga and O in crystalline oxides and hydroxides, r²SCAN's median miss was 20%, which misses our bar of 15%, LAK's 20% and HSE06's 18%. r²SCAN's were 20 to 26% too small at three Ga, 43% at the one Zn, and up to 17% too large at three O. With semicore potentials, which we tried afterwards, its median miss was 18%. We found none at In or H, or in a film. Sites with no such form, which can be most of them, give no value. Two sites that lead to one form count once, and a quantity is over those that have it in all its methods. The methods share their atoms, so they can agree on a difference that is only the sample's scatter."], "members": [{"member": "In:Ga:Zn = 2:1:1, cooled at 10 K/ps", "note": "Over 8 values, with a standard error of about 3.4. In 8, the form is of a sort that usually isn't the lowest at this charge. In 2, the form leaves a lasting rearrangement of the film."}, {"member": "In:Ga:Zn = 2:2:1, cooled at 10 K/ps", "note": "Over 10 values, with a standard error of about 1.9. In 10, the form is of a sort that usually isn't the lowest at this charge. In 4, the form leaves a lasting rearrangement of the film."}, {"member": "In:Ga:Zn = 2:3:1, cooled at 10 K/ps", "note": "Over 15 values, with a standard error of about 2.1. In 8, the form leaves a lasting rearrangement of the film. In 15, the form is of a sort that usually isn't the lowest at this charge."}]}]}